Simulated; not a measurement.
{"formula": "CsRb2NpF8", "space_group": "I-4m2", "property": "band gap", "method": {"name": "HSE06, without phonons or spin–orbit coupling", "program": "dft", "known_error": "We have no test on such magnets, and in our tests on four magnetic dioxides of actinides HSE06 missed the measured gap by 0.3 eV on average."}, "notes": ["The least direct gap is taken within one spin.", "Spin–orbit coupling, which is left out, splits a partly filled f shell, and may change this gap markedly.", "Coordinates of k are in the reciprocal axes of the conventional cell.", "The remaining notes are on the crystal's structure and ground state.", "A partly filled 5f shell has several states in r²SCAN, and a calculation can end in one that is up to 0.1 eV per atom above the lowest, with another gap and another ranking of the magnetic orders.", "The ground state's moments on neptunium are the spins alone, without the orbital moments that spin–orbit coupling brings. The real moments on neptunium, and their order, may be quite different, or they may vanish.", "r²SCAN puts the filled 5f levels of neptunium too high and the empty ones too low, so the real gap may be much wider than r²SCAN's, as it was by 1.5 to 2 eV in our tests of three dioxides.", "r²SCAN can choose the wrong magnetic order, or give one to a crystal that really has none."], "caution": "Some of these results are doubtful; see the notes after them.", "structure": {"cell": {"a": 6.205, "c": 12.547}, "sites": [["Cs", "2a", 0, 0, 0], ["Rb", "2b", 0, 0, 0.5], ["Rb", "2c", 0, 0.5, 0.25], ["Np", "2d", 0, 0.5, 0.75], ["F", "16j", 0.202, 0.2927, 0.6497]], "relaxed_in": "r²SCAN", "starting_structure": "a calculated one from the Alexandria database"}, "values": {"band_gap_eV": 3.38, "gap_type": "indirect, but nearly direct", "valence_top_at": "zone-boundary point k = (0.5, 0.5, 0)", "conduction_bottom_at": "Γ", "least_direct_gap_eV": 3.4, "least_direct_gap_at": "Γ", "band_gap_with_spin_orbit_eV": null}, "ground_state": {"method": "r²SCAN", "program": "dft", "energy_above_hull_meV_per_atom": 6, "band_gap_eV": 0.9, "band_gap_with_spin_orbit_eV": 0.86, "magnetic_order": "ferromagnetic", "kind_of_order_is_decided_in_this_method": false}, "notes_on_the_results": {"notes": ["Both edges belong to the majority spin.", "HSE06's state is the lower of two that were found with the d or f orbitals filled differently, by 72 meV per atom.", "HSE06 with spin–orbit coupling isn't set up here for magnets. The change that the coupling makes in r²SCAN would leave a gap of 3.34 eV, but what it does to this partly filled shell there needn't hold in HSE06.", "The remaining notes are on the crystal's structure and ground state.", "The magnetic order is undecided, since the lowest states are too close to rank with confidence."]}, "run_times": {"this_property": ["HSE06 single point with band energies, 2 runs (12 atoms, 32 k-points, bands at 2 k-points, spin-polarised): 1.7 min each on 16 vCPUs (Intel Xeon).", "PBEsol+U single point, 2 runs (12 atoms, 16 k-points, spin-polarised): 14 to 15 s each on 4 vCPUs (Intel Xeon).", "PBEsol+U search for the lowest filling of the orbitals (12 atoms, 16 k-points, spin-polarised, light settings): 39 s on 4 vCPUs (Intel Xeon).", "Together these used 59 vCPU-minutes."]}}